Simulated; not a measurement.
{"formula": "Pt2IrS6", "space_group": "C2/m", "property": "Mössbauer parameters", "of": {"nucleus": "193Ir"}, "method": {"name": "r²SCAN+rVV10", "program": "dft", "known_error": "These runs use's own PAW data, which differ from the ground state's."}, "notes": ["Spin–orbit coupling is left out, which can move the gradients at and beside Pt and Ir. In our tests it moved some heavy elements' by next to nothing, and Bi's in Bi₂Se₃ by over half."], "values": {"sites": {"Ir": {"isomer_shift_mm_per_s": -0.18, "quadrupole_splitting_mm_per_s": 2.77, "Vzz_1e21_V_per_m2": 17.3, "asymmetry": 0.49, "Vzz_axis": "along a"}}}, "structure": {"cell": {"a": 10.842, "b": 3.522, "c": 9.784, "beta": 112.65}, "sites": [["Pt", "4i", 0.3325, 0, 0.6666], ["Ir", "2a", 0, 0, 0], ["S", "4i", 0.008, 0, 0.2448], ["S", "4i", 0.3269, 0, 0.4193], ["S", "4i", 0.3427, 0, 0.914]], "relaxed_in": "r²SCAN+rVV10", "starting_structure": "a calculated one from the Alexandria database"}, "ground_state": {"method": "r²SCAN+rVV10", "program": "dft", "energy_above_hull_meV_per_atom": 83, "magnetic_order": "none"}, "notes_on_the_results": {"notes": ["The parameters are for atoms at rest. Velocities are for the γ ray of 73 keV. The splitting has the sign of eQVzz, for the ground level's tabulated quadrupole moment Q of +751 mb (Stone, IAEA, INDC(NDS)-0833, 2021).", "By Löwdin's projections in the DFT code, Ir's d orbitals hold 7.74 electrons, and dxy + dx²−y² − (dxz + dyz)/2 − dz² is +0.07, with z along the axis of Vzz. These counts move charge from anions to cations, so they compare only between sites with like neighbours, and to about 0.03 electron. A positive imbalance makes Vzz more positive, but uneven p orbitals, which aren't counted, often outweigh it.", "The isomer shift is against Ir metal, from the density at the nucleus by a straight line that is fitted to the measured shifts of 7 sites. So few sites make the known error itself unsure, and five of them are complex ions, which we calculated in salts of our own choice."]}, "run_times": {"this_property": ["r²SCAN+rVV10 single point with electric field gradients (9 atoms, 2,304 k-points): 57 s on 16 vCPUs (Intel Xeon).", "r²SCAN+rVV10 single point with electric field gradients on a coarser k-mesh as a check (9 atoms, 1,080 k-points): 73 s on 4 vCPUs (Intel Xeon).", "r²SCAN+rVV10 single point (9 atoms, 540 k-points): 14 s on 16 vCPUs (AMD EPYC).", "Together these used 24 vCPU-minutes."]}}